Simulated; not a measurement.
{"formula": "SrSn2Br6·5H2O", "space_group": "C2/c", "property": "relaxed structure and formation energy", "method": {"name": "r²SCAN+rVV10", "program": "dft", "known_error": "On molecular and organic crystals with hydrogen in our tests, none with a Hubbard U, it put 14 formation energies 0.1 eV per atom below their measured enthalpies, and made volumes 5% too small, on average. Its competing phases and elements may have used any of our builds. Put on one zero, their energies agreed within 0.13 meV per atom in nine of ten, but about one magnetic run in fifty ended in another state."}, "notes": ["DFT took every step of the relaxation. No distortion of lower symmetry was looked for, except any that an order of spins or orbitals brings, so the crystal may be unstable against one.", "The values with spin–orbit coupling rest on a further run, with no atom moved. All the others leave it out.", "The hull is built from a list of measured and predicted phases of these elements, in the same method. Most of those were relaxed by a learned potential and then loosely by DFT, which in a few left the potential's cell as it was.", "The formation energy leaves out zero-point energy, which matters with so much hydrogen.", "A label such as O1 counts that element's sites, in the structure's order.", "The gap in r²SCAN+rVV10 is typically 20 to 30% too narrow, by our tests."], "caution": "Some of these results are doubtful; see the notes after them.", "values": {"formation_energy_eV_per_atom": -1.194, "energy_above_hull_meV_per_atom": 8, "cohesive_energy_eV_per_atom": 3.5, "band_gap_eV": 3.54, "gap_is_direct": false, "least_direct_gap_eV": 3.57, "density_g_per_cm3": 3.76, "volume_Å3_per_atom": 16.46, "magnetic_order": "none", "formation_energy_with_spin_orbit_eV_per_atom": -1.19, "band_gap_with_spin_orbit_eV": 3.47, "least_direct_gap_with_spin_orbit_eV": 3.49, "dimensions_of_bonding": 1, "is_polar": false, "nearest_neighbours_Å": {"O–H": 0.97, "H–Br": 2.33, "Sr–O": 2.5, "Sn–Br": 2.75}, "neighbours": {"Sr": "7 O at 2.50 to 2.75 Å and 2 Br at 3.18 Å", "Sn": "5 Br (3 at 2.75 to 2.84 and 2 at 3.21 to 3.29 Å) [1 more Br at 3.51 Å]", "O1 and O3": "2 H at 0.97 Å (104° apart) and 1 Sr at 2.50 to 2.60 Å", "O2": "2 H at 0.98 Å (103° apart) and 2 Sr at 2.74 and 2.75 Å (Sr–O–Sr 116°)", "H1, H2 and H3": "1 O at 0.97 to 0.98 Å, facing 1 Br at 2.33 to 2.48 Å (O–H···Br 160 to 171°)", "H4 and H5": "1 O at 0.97 Å, facing 1 Br at 2.58 to 2.68 Å (O–H···Br 159 to 164°)", "Br1": "1 H at 2.48 Å (bonded to another atom) and 2 Sn at 2.79 and 3.21 Å (Sn–Br–Sn 94°)", "Br2": "2 Sn at 2.75 and 3.29 Å and 1 Sr at 3.18 Å", "Br3": "2 H at 2.33 and 2.40 Å (bonded to other atoms) and 1 Sn at 2.84 Å"}, "lowest_mixture_of_other_formulas": [{"formula": "SnBr2·2H2O", "space_group": "P2_1/c", "share_of_atoms": 0.562, "formation_energy_eV_per_atom": -1.001, "structure_is_by_analogy": true}, {"formula": "SrBr2·2H2O", "space_group": "C2/c", "share_of_atoms": 0.375, "formation_energy_eV_per_atom": -1.56, "structure_is_by_analogy": true}, {"formula": "SnBr2", "space_group": "Pnma", "share_of_atoms": 0.062, "formation_energy_eV_per_atom": -0.832, "structure_is_from": "the Materials Project"}], "energy_above_that_mixture_meV_per_atom": 6, "lower_form_from_a_second_start": {"space_group": "C2/c", "cell": {"a": 15.229, "b": 12.419, "c": 9.194, "beta": 115.09}, "sites": [["Sr", "4e", 0, 0.0115, 0.25], ["Sn", "8f", 0.1325, 0.3956, 0.9769], ["O", "4e", 0, 0.2124, 0.25], ["O", "8f", 0.0724, 0.0863, 0.5602], ["O", "8f", 0.1749, 0.0722, 0.3121], ["H", "8f", 0.0551, 0.1623, 0.546], ["H", "8f", 0.0553, 0.2597, 0.2745], ["H", "8f", 0.1428, 0.0876, 0.6199], ["H", "8f", 0.216, 0.1075, 0.4122], ["H", "8f", 0.1821, 0.1144, 0.2286], ["Br", "8f", 0.0628, 0.366, 0.5954], ["Br", "8f", 0.143, 0.1704, 0.9618], ["Br", "8f", 0.1918, 0.3606, 0.3068]]}}, "structure": {"cell": {"a": 14.972, "b": 12.216, "c": 9.267, "beta": 111.25}, "sites": [["Sr", "4e", 0, 0.017, 0.25], ["Sn", "8f", 0.1306, 0.39, 0.9599], ["O", "4e", 0, 0.2215, 0.25], ["O", "8f", 0.0709, 0.0877, 0.5512], ["O", "8f", 0.1766, 0.0807, 0.3184], ["H", "8f", 0.0515, 0.1642, 0.5468], ["H", "8f", 0.0543, 0.2702, 0.2678], ["H", "8f", 0.1405, 0.0926, 0.5851], ["H", "8f", 0.1943, 0.1566, 0.3126], ["H", "8f", 0.2183, 0.0395, 0.2793], ["Br", "8f", 0.0634, 0.3647, 0.5905], ["Br", "8f", 0.1409, 0.1656, 0.953], ["Br", "8f", 0.1924, 0.3673, 0.2866]], "relaxed_in": "r²SCAN+rVV10", "before_relaxation": {"source": "a calculated one from the Materials Project", "space_group": "C2/c", "cell": {"a": 15.575, "b": 12.816, "c": 9.418, "beta": 112.83}, "sites": [["Sr", "4e", 0, 0.0146, 0.25], ["Sn", "8f", 0.1251, 0.3884, 0.9748], ["O", "4e", 0, 0.2155, 0.25], ["O", "8f", 0.0698, 0.0907, 0.5508], ["O", "8f", 0.1697, 0.0719, 0.3075], ["H", "8f", 0.0426, 0.1612, 0.5336], ["H", "8f", 0.0546, 0.2616, 0.2781], ["H", "8f", 0.1376, 0.1037, 0.5936], ["H", "8f", 0.183, 0.1079, 0.2261], ["H", "8f", 0.219, 0.02, 0.3496], ["Br", "8f", 0.0616, 0.3669, 0.594], ["Br", "8f", 0.1428, 0.169, 0.9629], ["Br", "8f", 0.1902, 0.369, 0.2946]]}}, "notes_on_the_results": {"notes": ["Through its 7 O and 2 Br, Sr shares edges with 2 Sr, and corners with 4 Sn. Through its 5 Br, Sn shares edges with 2 Sn, and corners with 2 Sr.", "The strongest bonds, judged by their lengths, form chains, and the shortest contact between those is H–Br at 2.40 Å. Between atoms other than H it is Sn–Br at 3.29 Å.", "Started from a learned potential's guess instead, DFT relaxes the crystal into another form, with space group C2/c and 16.40 Å³ per atom, which is 8 meV per atom lower.", "Neighbours in that form: Sr has 7 O at 2.50 to 2.75 Å and 2 Br at 3.17 Å. Sn has 6 Br (3 at 2.78 to 2.81 and 3 at 3.23 to 3.47 Å) [1 more Br at 3.69 Å]. O1 and O3 have 2 H at 0.97 Å (105 to 106° apart) and 1 Sr at 2.50 to 2.59 Å. O2 has 2 H at 0.97 and 0.98 Å (103° apart) and 2 Sr at 2.71 and 2.75 Å (Sr–O–Sr 115°). H1 has 1 O at 0.97 Å, and faces 1 Br at 2.56 Å (O–H···Br 161°). H2, H3, H4 and H5 have 1 O at 0.97 to 0.98 Å, and face 1 Br at 2.34 to 2.40 Å (O–H···Br 156 to 172°). Br1 has 1 H at 2.56 Å on another atom and 3 Sn (1 at 2.78, 1 at 3.23 and 1 at 3.47 Å). Br2 has 1 H at 2.37 Å on another atom, 2 Sn at 2.81 and 3.32 Å and 1 Sr at 3.17 Å. Br3 has 3 H (1 at 2.34, 1 at 2.39 and 1 at 2.40 Å) on other atoms and 1 Sn at 2.81 Å. The shortest Sn–O distance is 3.51 Å.", "In that form the strongest bonds, judged by their lengths, form chains, and the shortest contact between those is H–Br at 2.39 Å. Between atoms other than H it is Sn–Br at 3.32 Å.", "The other values and the later notes are of the crystal, and not of that form.", "The formation energy is relative to fcc Sr (ferromagnetic in r²SCAN+rVV10, unlike the real metal; the moments lower that metal by about 8 meV per Sr atom), grey Sn, O₂ molecules, H₂ molecules and solid Br₂.", "The crystal lies 8 meV per atom above another structure of this formula, one from the Materials Project in space group C2/c too but with its atoms arranged differently. That structure has a formation energy of −1.202 eV per atom and 16.4 Å³ per atom, and is listed with 48 atoms in its primitive cell. On its own mesh of k-points, that structure's gap is 3.6 eV in r²SCAN+rVV10.", "No moments survive from a start with parallel spins.", "The band gap is indirect, from the zone-boundary point k = (1, 0, 0) to the zone-boundary point k = (0.5, 0.5, −0.5). The least direct gap lies at the zone-boundary point k = (0.5, 0.5, −0.5). Here k is in the reciprocal axes of the conventional cell."]}, "run_times": {"relaxation_and_ground_state": ["The learned potential PET-MAD, first guess at the structure, which DFT may not use (48 atoms): 33 s on 4 vCPUs (Intel Xeon).", "r²SCAN+rVV10 single point, 3 runs (48 atoms): from 32 s (9 k-points) to 48 s (12 k-points, spin-polarised) on 4 vCPUs (Intel Xeon), summing to 2.0 min.", "r²SCAN+rVV10 relaxation, 3 runs (48 atoms): from 23 s (12 k-points, 2 steps) to 2.0 min (12 k-points, 10 steps) on 4 vCPUs, summing to 3.2 min.", "r²SCAN+rVV10 relaxation (48 atoms, 9 k-points, 8 steps): 21 s on 16 vCPUs (Intel Xeon).", "r²SCAN+rVV10 relaxation, 2 runs (48 atoms, 48 k-points, 2 steps): 3 to 4 s each on one H100 GPU.", "r²SCAN+rVV10 single point with band energies, 2 runs (48 atoms, 12 k-points): 17 s (bands at 53 k-points) and 39 s (bands at 58 k-points) on 16 vCPUs.", "r²SCAN+rVV10+SOC single point with band energies (48 atoms, 9 k-points, bands at 12 k-points): 34 s on 16 vCPUs (Intel Xeon).", "Together these used 53 vCPU-minutes and 7 s of an H100."]}}